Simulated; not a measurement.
{"formula": "ZnMn4S8", "space_group": "F-43m", "property": "band gap", "method": {"name": "HSE06, without phonons or spin–orbit coupling", "program": "dft", "known_error": "In our tests HSE06 and r²SCAN disagreed on which magnets are half-metals, as on Co₂MnSi and Co₂FeSi, and we have no test of one spin's gap against measurement."}, "notes": ["HSE06 exaggerates a metal's splitting of the spins, and can make a half-metal of one that really has no such gap, or no moments.", "The calculation keeps the crystal's symmetry, so it could miss a gap that needs orbitals or charges to order, or atoms to pair.", "The remaining notes are on the crystal's structure and ground state.", "Without a U, r²SCAN can turn an insulating sulfide or selenide with moments into a metal, as r²SCAN did GaV₄S₈ in our tests, though most such metals had no gap in HSE06 either.", "r²SCAN can give a metal moments that are too large, or that the real one lacks, and can choose the wrong order."], "caution": "The crystal's structure or ground state is in some doubt; see the notes after the results.", "values": {"band_gap_eV": 0.0, "gap_of_one_spin_eV": 2.19}, "structure": {"cell": {"a": 9.895}, "sites": [["Zn", "4a", 0, 0, 0], ["Mn", "16e", 0.381, 0.381, 0.381], ["S", "16e", 0.1348, 0.1348, 0.1348], ["S", "16e", 0.619, 0.619, 0.619]], "relaxed_in": "r²SCAN", "starting_structure": "a calculated one from the Alexandria database"}, "ground_state": {"method": "r²SCAN", "program": "dft", "energy_above_hull_meV_per_atom": 32, "band_gap_eV": 0.0, "magnetic_order": "ferromagnetic"}, "notes_on_the_results": {"notes": ["It is a half-metal in HSE06: the minority spin has a gap of 2.19 eV, with the Fermi level about 1.0 eV above the gap's lower edge.", "In r²SCAN it is a half-metal too.", "The remaining notes are on the crystal's structure and ground state.", "Learned potentials relaxed some other structures of this formula and put them higher, and DFT didn't calculate them, so one may still be lower."]}, "run_times": {"this_property": ["HSE06 single point with band energies, 2 runs (13 atoms, 4×4×4 k-mesh, bands at 1 k-point, spin-polarised): 40 to 49 s each on 16 vCPUs (AMD EPYC).", "PBEsol+U single point, 6 runs (13 atoms, 16 k-points, spin-polarised): 7 to 14 s each on 4 vCPUs (AMD EPYC), summing to 67 s.", "PBEsol+U search for the lowest filling of the orbitals (13 atoms, 16 k-points, spin-polarised, light settings): 5 s on 4 vCPUs (AMD EPYC).", "Together these used 29 vCPU-minutes."]}}